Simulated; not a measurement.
{"formula": "KCrF6", "space_group": "R-3", "property": "quasiparticle band gap", "method": {"name": "G₀W₀ from r²SCAN, without phonons or spin–orbit coupling, but for the values that name the coupling", "program": "VASP 6.6.1", "known_error": "In our tests on 16 magnetic insulators of 3d metals, G₀W₀ from r²SCAN missed the measured gap, mostly an optical one, by 0.35 eV on average and by 1.1 at worst, and was usually too narrow. Our tests of G₀W₀ on magnets broadened the response by 0.4 eV, and not by 0.1 as here, and didn't use VASP's spectral method."}, "notes": ["The d orbitals of Cr are filled as in the ground state, but neither r²SCAN nor G₀W₀ has a U.", "Excitations within a partly filled d shell can absorb light far below this gap.", "VASP gives the quasiparticle levels, in the ground state's magnetic order, and our own scripts extrapolate them in k-points and basis and interpolate them between k-points.", "The remaining notes are on the crystal's structure and ground state.", "r²SCAN+U can choose the wrong magnetic order, or give one to a crystal that really has none."], "caution": "Some of these results are doubtful; see the notes after them.", "structure": {"cell": {"a": 7.3, "c": 7.15}, "sites": [["K", "3a", 0, 0, 0], ["Cr", "3b", 0, 0, 0.5], ["F", "18f", 0.0704, 0.2232, 0.6431]], "relaxed_in": "r²SCAN+U (U = 1 eV on Cr)", "starting_structure": "a calculated one from the Materials Project"}, "values": {"band_gap_eV": 2.91, "gap_type": "direct, or nearly so", "valence_top_at": "Γ", "conduction_bottom_at": "Γ", "least_direct_gap_eV": 2.91, "numerical_error_eV": 0.08, "band_gap_with_spin_orbit_eV": 2.88, "band_gap_in_r²SCAN_eV": 0.54, "distance_between_the_two_spins'_valence_tops_eV": 1.86, "distance_between_the_two_spins'_conduction_bottoms_eV": 0.78, "quasiparticle_weight_at_valence_top": 0.65, "quasiparticle_weight_at_conduction_bottom": 0.65}, "ground_state": {"method": "r²SCAN+U", "program": "our DFT code", "energy_above_hull_meV_per_atom": 0, "band_gap_eV": 0.83, "magnetic_order": "ferromagnetic", "kind_of_order_is_decided_in_this_method": false}, "notes_on_the_results": {"notes": ["Both edges belong to the majority spin.", "Other k-points, in another valley or along a flat band, lie so near an edge in energy that whether the gap is direct is too close to tell.", "The valence top of the majority spin lies 1.86 eV above the other spin's, and the conduction bottom of the majority spin lies 0.78 eV below the other spin's. The two bottoms lie 0.91 eV apart in r²SCAN+U and 0.82 eV apart in r²SCAN.", "By their charge within the atoms' spheres, the states at the top are 62% Cr d and 31% F p, and those at the bottom 72% Cr d and 20% F p. Those at the other spin's bottom are 75% Cr d and 17% F p. In these runs r²SCAN's own gap is 0.54 eV. The electrons' permittivity ε∞, in the RPA on r²SCAN's orbitals, is 2.5 on the finest mesh. The quasiparticles' weights Z are 0.65 at the top and 0.65 at the bottom.", "Convergence: meshes of 8 and 16 k-points, with the screening and the empty bands cut off at 100 eV, put the two edge states 3.01 eV apart. Extrapolating the mesh changes that by +0.01 eV, and extrapolating the basis by −0.11 eV. These steps are numerical, and only their sum is G₀W₀'s gap. The basis's effect was found on a coarse mesh, with cutoffs of up to 400 eV, and carried to these states by a fit on their orbitals. The gap's numerical error is about ±0.08 eV, mostly from the basis. The error of the conduction bottoms' distance is about ±0.10 eV.", "With spin–orbit coupling and the spins along c, the gap is 2.88 eV and the two spins' conduction bottoms lie 0.79 eV apart. The shifts are those of like states in self-consistent r²SCAN+U, at the edges' k-points and others near them in energy. That run has a U of 4 eV, starts from the collinear filling of the d orbitals, and tries no other.", "The main G₀W₀ runs broaden the response by 0.1 eV, on 512 frequencies, and find the self-energy by VASP's spectral method, with their GW step on an unpatched build. Those for the basis's effect, of which only the differences are used, broaden it by 0.4 eV, on 128, with the same method and build. The numerical error has no term for either broadening, which can leave the gap too wide where the starting gap is narrow.", "The remaining notes are on the crystal's structure and ground state.", "The magnetic order is undecided, since the lowest states are too close to rank with confidence."]}, "run_times": {"this_property": ["Our DFT code, r²SCAN+U single point with band energies (8 atoms, 432 k-points, bands at 2 k-points, spin-polarised): 12 s on 4 vCPUs (Intel Xeon)."]}}